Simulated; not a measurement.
{"formula": "AlGeO3", "space_group": "P-31m", "property": "large polarons", "method": {"name": "r²SCAN, by Fröhlich's model and Feynman's solution of it, from the band masses, the Born charges and the vibrations at Γ", "program": "dft", "known_error": "In our tests on six simple semiconductors and halides, the electrons' coupling lay within 20% of the value that follows from measurements in five (listed by Devreese, arXiv:cond-mat/0004497) and was half of it in CuCl (whose measured phonon we took from memory), and holes, edges of d or f bands and compounds of Pb, Bi or Po weren't tested."}, "notes": ["Masses are in electron masses, at the polar phonons' energy from each band edge, and α is the Fröhlich coupling. The model leaves out short-range forces, which can trap a carrier whatever its α.", "The remaining notes are on the crystal's structure and ground state.", "The gap in r²SCAN is typically 20 to 30% too narrow, by our tests."], "values": {"electron_frohlich_coupling": 1.48, "electron_polaron_binding_meV": 130, "electron_polaron_mass_m_e": 0.58, "hole_frohlich_coupling": 2.1, "hole_polaron_binding_meV": 190, "hole_polaron_mass_m_e": 1.3, "mean_longitudinal_polar_phonon_meV": 86}, "structure": {"cell": {"a": 4.822, "c": 5.785}, "sites": [["Al", "2c", "1/3", "2/3", 0], ["Ge", "2e", 0, 0, 0.2916], ["O", "6k", 0.3446, 0, 0.1798]], "relaxed_in": "r²SCAN", "starting_structure": "a calculated one from the Open Quantum Materials Database"}, "ground_state": {"method": "r²SCAN", "program": "dft", "energy_above_hull_meV_per_atom": 19, "magnetic_order": "none"}, "notes_on_the_results": {"notes": ["ε∞ is 3.30 and ε₀ is 7.87, and 1/ε∞ − 1/ε₀, as a mean over directions, is 0.174. The longitudinal polar modes that screen most lie between 36 and 106 meV.", "Electrons, at A: the conductivity mass is 0.44, and α uses ⟨√m⟩² = 0.44. Summed over the polar modes, α is 1.48, and with a mean phonon of 86 meV the length √(ħ/2mω) is 10.0 Å. The polaron is bound by 130 meV, and its mass is 0.58.", "Holes, at A: the conductivity mass is 0.74, and α uses ⟨√m⟩² = 0.93. Summed over the polar modes, α is 2.10, and with a mean phonon of 88 meV the length √(ħ/2mω) is 6.8 Å. The polaron is bound by 190 meV, and its mass is 1.3. With the band's anisotropy, the coupling is taken to add to the polaron's mass as α = 2.85 would in a round band. By direction and band, the masses run from about 0.32 to 1.9 or more, so one mass stands for them only roughly."]}, "run_times": {"this_property": ["r²SCAN DFPT Γ-point phonons, permittivity and Born charges with their ground state (10 atoms, 81 k-points, further k-points of its own for the field's response): 22 s on 4 vCPUs (AMD EPYC 9R45).", "r²SCAN single point with band energies (10 atoms, 81 k-points, bands at 56 k-points): 7 s on 4 vCPUs (AMD EPYC).", "Together these used 1.9 vCPU-minutes."]}}